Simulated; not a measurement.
{"formula": "Sr2Cr0.75Al0.25TaO6", "space_group": "Fm-3m", "property": "random alloy", "of": {"alloy": "Sr2Cr1-xAlxTaO6", "x": 0.25}, "method": {"name": "r²SCAN+U (U = 1 eV on Cr) on a special quasirandom cell of 120 atoms, at 0 K and without the entropy of mixing; the gap is HSE06's without spin–orbit coupling, from that cell's highest filled level to its lowest empty one", "program": "The DFT code, and icet 4.0 for the arrangement", "known_error": "In our tests on 44 magnetic insulators of 3d metals, HSE06 missed the measured gap, mostly an edge of absorption, by 0.7 eV on average, and was usually too wide."}, "notes": ["The gap is that of one small arrangement, whose outermost levels may lie on a few atoms, so it can differ in a larger cell.", "In our tests two codes' mixing energies differed by up to 1.3 meV per atom, which here would be 0.07 eV in the interaction parameter.", "r²SCAN+U can choose the wrong magnetic order for an end member, or give one to a crystal that really has none.", "The cell holds only 3 Al atoms, so it is a rough stand-in for a random alloy.", "The distances are means over each shared site's 6 nearest atoms in the structure that is given, and leave out any bond that the cell has formed since."], "caution": "Some of these results are doubtful; see the notes after them.", "values": {"band_gap_eV": 4.07, "mixing_energy_meV_per_atom": -0.3, "interaction_parameter_eV_per_shared_site": -0.016, "formation_energy_eV_per_atom": -3.271, "net_spin_moment_μB_per_atom": null, "mean_sizes_of_spin_moments_in_atomic_spheres_μB": {"Cr": 2.37}, "density_g_per_cm3": 6.8, "volume_Å3_per_atom": 12.15, "volume_above_vegards_law_percent": -0.2, "mean_lengths_of_the_given_structures_bonds_Å": {"Cr–O": 1.98, "Al–O": 1.93}}, "structure": {"cell": {"a": 7.863}, "sites": [["Sr", "8c", 0.25, 0.25, 0.25], [{"Cr": 0.75, "Al": 0.25}, "4a", 0, 0, 0], ["Ta", "4b", 0.5, 0.5, 0.5], ["O", "24e", 0.2491, 0, 0]], "relaxed_in": "r²SCAN+U", "starting_structure": "one between the relaxed Sr2CrTaO6 and Sr2AlTaO6, both begun in the structure of Sr2CrTaO6, which is a calculated one from the Materials Project"}, "ground_state": {"method": "r²SCAN+U", "program": "dft", "energy_above_hull_meV_per_atom": 0}, "notes_on_the_results": {"notes": ["The cell didn't keep the structure that is given, since the atoms of one kind of site moved 0.18 Å together, so its values are those of a distorted form.", "By a learned potential, Sr2CrTaO6 would distort in this structure and gain 5 meV per atom. Its energy and volume leave that out, while the alloy's cell was free to distort, so the mixing energy may be too low, and the departure from Vegard's law may be the distortion's.", "The cell's spins were started in the antiferromagnetic order that was found for Sr2CrTaO6. No other start was tried, so a lower state may exist, and a real alloy's spins may be disordered. The mixing energy is taken from each end member's own lowest state, which for Sr2AlTaO6 has no moments.", "The cell's net moment of 0.03 μB per atom doesn't count as a value, since it depends on how this one arrangement shares the atoms between the two directions of spin.", "The structure is the supercell's average, in Sr2CrTaO6's symmetry, and the atoms lie up to 0.21 Å from its sites. A learned potential took the relaxation's first steps, and DFT finished it.", "The formation energy is relative to fcc Sr (ferromagnetic in r²SCAN, unlike the real metal; the moments lower that metal by about 8 meV per Sr atom), fcc Al, Cr's fitted energy, bcc Ta and O₂'s fitted energy."]}, "run_times": {"this_property": ["r²SCAN+U single point, 8 runs: from 5 s (10 atoms, 4×4×4 k-mesh, light settings) to 13 s (20 atoms, 32 k-points, spin-polarised, light settings) on 4 vCPUs (AMD EPYC), summing to 72 s.", "r²SCAN+U single point (20 atoms, 216 k-points, spin-polarised): 11 s on 16 vCPUs (AMD EPYC).", "r²SCAN+U relaxation (10 atoms, 4×4×4 k-mesh, spin-polarised, 5 steps): 10 s on 4 vCPUs (AMD EPYC).", "r²SCAN+U single point with band energies, 2 runs (20 atoms, 216 k-points, spin-polarised): 12 s (bands at 16 k-points) and 17 s (bands at 49 k-points) on 16 vCPUs (AMD EPYC).", "r²SCAN+U single point with band energies (20 atoms, 36 k-points, bands at 12 k-points, spin-polarised): 15 s on 4 vCPUs (AMD EPYC).", "r²SCAN+U+SOC single point with band energies (20 atoms, 36 k-points, bands at 12 k-points): 63 s on 16 vCPUs (AMD EPYC).", "The learned potential PET-MAD, first guess at the structure, which DFT may not use (10 atoms): 13 s on 4 vCPUs (Intel Xeon).", "r²SCAN single point, 2 runs (10 atoms): 6 s (4×4×4 k-mesh, spin-polarised) and 6 s (7×7×7 k-mesh) on 4 vCPUs (AMD EPYC).", "r²SCAN relaxation (10 atoms, 4×4×4 k-mesh, 3 steps): 8 s on 4 vCPUs (AMD EPYC).", "r²SCAN single point with band energies, 2 runs (10 atoms, 7×7×7 k-mesh): 6 s (bands at 2 k-points) and 7 s (bands at 32 k-points) on 4 vCPUs (AMD EPYC).", "The learned potential PET-OMat, relaxations of the shaken end members, with the choice of their supercell (120 atoms): 1.8 min on 4 vCPUs (AMD EPYC).", "icet and the learned potential PET-OMat, search for a special quasirandom structure, and its relaxation to start DFT from (120 atoms): 29 s on 4 vCPUs (AMD EPYC).", "r²SCAN+U relaxation (120 atoms, 8 k-points, spin-polarised, 7 steps): 4.3 min on 16 vCPUs (AMD EPYC).", "r²SCAN+U single point (120 atoms, 32 k-points, spin-polarised): 7.0 min on 16 vCPUs (AMD EPYC).", "r²SCAN+U single point with band energies, 2 runs (120 atoms, 32 k-points, spin-polarised): 9.1 min (bands at 14 k-points) and 11 min (bands at 40 k-points) on 16 vCPUs (AMD EPYC).", "HSE06 single point with band energies (120 atoms, 4 k-points, bands at 1 k-point, spin-polarised): 3.2 min on 32 vCPUs (AMD EPYC).", "Together these used 11 vCPU-hours.", "Of these, the runs added for a random alloy's supercell (methods run: r²SCAN+U, a learned potential, r²SCAN, HSE06) used 11 vCPU-hours.", "A calculation may also rest on runs that weren't added for it.", "Its runs, timed or not, include those on its pure end members."]}}